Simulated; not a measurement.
{"fragment": "Ti(HF)NF3", "formula": "TiHNF4", "face": "TiN(100)", "about": "Part of a network of reactions for the thermal atomic layer deposition of TiN on itself. The slab was cut from the crystal at rev-vdW-DF2's lattice (a = 4.230 Å), and is 6.4 Å thick, with its lowest 50% of atoms held and N and Ti outermost. In rev-vdW-DF2 it had the lowest surface energy of 6 endings with the film's own formula, of 6 low-index faces that aren't polar, each in its smallest cell. In rev-vdW-DF2's tests of this slab with Cl, CO and an adatom, a finer k-mesh than the energies' moved an energy of adsorption by up to 0.03 eV (1.4%), a wider cell (where the site was the same) by 0.010 eV (0.5%), and more held layers by 0.12 eV (6.2%), where the percentages are of those energies' mean size. Its low work function can bring the program's warning of density in the vacuum, but 7.5 Å more vacuum moved the energies of NH₃, NH₂ and Br by under 0.001 eV (0.1% of their binding). Vibrations are taken on a rigid slab, so by the reduced mass the stretch of a bond to one of its N, other than H's, can be a quarter or more too low.", "method": "Plane-wave PAW DFT. rev-vdW-DF2 made the structures and vibrations, from starts that learned potentials proposed, and r²SCAN+rVV10, optB88-vdW and RPBE are single points on those structures. optB88-vdW is close kin to rev-vdW-DF2, so their agreement shows little, and RPBE has no dispersion, so it binds large fragments too weakly. A star marks what is adsorbed. Each fragment is alone in its cell on a clean face, where a film that grows is crowded and rough. Energies are electronic, with no zero-point energy unless they say so. The slab is Ti48N48, with its lowest 48 atoms held, in a cell of 1.07 nm² by 25 Å, with a dipole correction. Its k-mesh is 2×2 shifted for structures and 3×3 for energies, which are extrapolated from a Gaussian smearing of 0.2 eV. Each energy had a search for lower electronic states. rev-vdW-DF2's also tested for a magnet, and the other methods have spin only where it found one. Free molecules and solids were relaxed in rev-vdW-DF2 too, in cells and meshes of their own, and each method has one cutoff for them and the slab. Atoms count as bonded within 1.22 times the sum of their covalent radii plus 0.1 Å, and hollows of different stacking aren't told apart. Wavenumbers are with the slab held still, so by the reduced mass the stretch of a bond to one of its atoms is too low, by up to about half where that atom is much the lighter.", "search": "The learned potential PET-MAD relaxed 112 starts, which were made by docking it at random sites. It then tried 96 changes to the lowest. Another learned potential relaxed 144 more starts. DFT relaxed 4 of the proposed structures.", "known_errors": ["Against 9 binding energies of H, O and small molecules on Ru, Rh and Ir, derived from measurements, the mean absolute error was 0.33 eV (29% of the mean size) in rev-vdW-DF2, 0.49 (43%) in r²SCAN+rVV10, 0.33 (29%) in optB88-vdW and 0.29 (25%) in RPBE. In rev-vdW-DF2, all of them were too strong. RPBE's error is mostly that of NH₃ and two alkanes, which it binds too weakly or not at all. In rev-vdW-DF2, 7 differences between them of over 0.2 eV (0.61 on average) were 25% off, and 100% had the right sign. So rev-vdW-DF2 missed our pass mark (0.2 eV and 25%, with differences under 50% off and 85% right in sign). Trends between faces are barely tested. No measured case had a halogen, a precursor or a large ligand, or was on Mo or a compound.", "In all 26 whole reactions that were checked against tabulated enthalpies (of metal halides, carbonyls and RuO₄), all four methods put the way from the gaseous precursor to the film too far uphill, by a mean 1.6 to 1.9 eV a molecule (47% to 57% of the mean size). Their spread doesn't show this error, and how it's shared among the steps is unknown.", "A random 75 early fragments were searched again, about three times as hard and from another seed. In rev-vdW-DF2 that found a state over 0.1 eV lower (3% of a mean formation energy) in 6 of them, by at most 0.8 eV. The larger ones among them had had about 50 to 65 starts on PET-MAD, where later ones have 112."], "first_starts_that_became_something_else_on_PET-MAD": {"TiNF3* + HF*": 29, "TiNF4* + H*": 21, "Ti(NH)F4*": 18, "Ti(NH)F3* + F*": 4}, "formation_energy_eV": {"reaction": "Ti(solid) + 4 HF(g) + NH3(g) → Ti(HF)NF3* + 3 H2(g)", "rev-vdW-DF2": -7.35, "r²SCAN+rVV10": -8.3, "optB88-vdW": -7.93, "RPBE": -5.73, "range": "2.57 eV, 35% of their mean size (0.95 eV without RPBE)", "signs": "agree"}, "in_rev-vdW-DF2": {"bonded": "Ti to 1 N and 4 Ti; F to 1 Ti (×3); N to 1 Ti", "bonds_to_the_slab_Å": {"Ti1–N(s)": [2.02], "Ti1–Ti(s)": [2.77, 3.04, 3.05, 3.21], "F4–Ti(s)": [2.06], "F5–Ti(s)": [2.06], "F6–Ti(s)": [2.06], "N7–Ti(s)": [1.86]}, "own_bonds_Å": {"Ti1–F2": 2.15, "F2–H3": 1.01, "Ti1–F4": 2.41, "Ti1–F5": 1.99, "Ti1–F6": 1.99, "Ti1–N7": 1.74}, "bader_charge_e": -1.38, "bader_charges_e": {"Ti1": 2.0, "F2": -0.73, "H3": 0.72, "F4": -0.78, "F5": -0.73, "F6": -0.73, "N7": -1.14}, "work_function_eV": {"clean": 3.17, "with_it": 4.39}, "d_band_centre_of_the_bonded_atoms_when_clean_eV": 0.79, "largest_move_of_a_slab_atom_Å": 0.34, "wavenumbers_cm-1": "89 119 141 155 157 187 197 230 254 299 319 328 342 406 444 468 617 833 861 1095 2571", "poses_and_their_eV_above_it_on_the_structures_mesh": [["Ti to 1 N and 4 Ti; F to 1 Ti (×3); N to 1 Ti", 0.0], ["Ti to 1 N and 4 Ti; F to 1 Ti (×3); N to 1 Ti", 0.18]], "structure_Å": "Ti1 0.00 0.00 2.07; F2 1.06 0.21 3.93; H3 1.86 0.37 3.32; F4 2.36 0.47 2.02; F5 -0.10 1.98 2.01; F6 0.67 -1.87 2.01; N7 -1.70 -0.34 2.01; Ti(s) -1.98 -0.40 0.17; Ti(s) 0.64 -2.11 -0.03; Ti(s) -0.22 2.19 -0.03; Ti(s) 2.38 0.48 -0.04; N(s) 0.20 0.04 0.06"}, "doubts": ["Some of these results are doubtful; see the notes after them."], "notes_on_the_results": {"doubts": ["In DFT 2 of its 4 starts didn't stay whole, and the lowest of those became Ti(NH)F4*, so this minimum may be a high and short-lived one, whose energy is no guide to how strongly the face binds it."]}, "run_times": ["a search for a fragment's poses with the learned potential PET-MAD (103 atoms): 823 s on 16 vCPUs (Intel Xeon).", "relaxations with a learned potential, and not DFT (103 atoms): 20 s on one shared H100.", "rev-vdW-DF2 relaxation of a slab, 5 runs (96 to 103 atoms): 72 to 431 s each on 16 vCPUs (AMD EPYC, Intel Xeon).", "rev-vdW-DF2 single point on a slab, with a search for lower electronic states, 3 runs (96 to 103 atoms): 53 to 413 s each on 16 vCPUs (AMD EPYC, Intel Xeon).", "r²SCAN+rVV10 single point on a slab, with a search for lower electronic states, 2 runs (96 to 103 atoms): 141 to 150 s each on 16 vCPUs (AMD EPYC).", "optB88-vdW single point on a slab, with a search for lower electronic states, 2 runs (96 to 103 atoms): 53 to 66 s each on 16 vCPUs (AMD EPYC).", "RPBE single point on a slab, with a search for lower electronic states, 2 runs (96 to 103 atoms): 60 to 125 s each on 16 vCPUs (AMD EPYC, Intel Xeon).", "rev-vdW-DF2 force constants of an adsorbate by finite differences in the DFT code, 2 runs (103 atoms): 272 to 616 s each on 16 vCPUs (AMD EPYC)."]}